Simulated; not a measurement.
{"formula": "Bi2S2ICl", "space_group": "Pmm2", "property": "relaxed structure and formation energy", "method": {"name": "r²SCAN+rVV10", "program": "dft", "known_error": "On layered crystals in our tests, it missed measured formation enthalpies by 0.08 eV per atom and volumes by 1.9% on average. Its competing phases and elements may have used any of our builds. Put on one zero, their energies agreed within 0.13 meV per atom in nine of ten, but about one magnetic run in fifty ended in another state."}, "notes": ["The values with spin–orbit coupling rest on a further run, with no atom moved. All the others leave it out. In our tests on four compounds of Pb, formation energies lay 0.12 eV per atom below measured enthalpies on average without the coupling, and 0.03 below with it.", "The hull is built from a list of measured and predicted phases of these elements, in the same method. Most of those were relaxed by a learned potential and then loosely by DFT, which in a few left the potential's cell as it was.", "Without spin–orbit coupling, which lowers free atoms of Tl, Pb, Bi and Po, the cohesive energy is too high.", "A label such as Bi1 counts that element's sites, in the structure's order.", "Our list of phases has no other structure of this formula, so none was compared.", "Without spin–orbit coupling, the gap in r²SCAN+rVV10 of a compound of Pb, Bi or Po can be far wider than the real one, as it is in PbTe and Bi₂Te₃.", "With spin–orbit coupling a gap in r²SCAN+rVV10 is usually too narrow, so it needn't be nearer the real one than the gap without."], "caution": "Some of these results are doubtful; see the notes after them.", "values": {"formation_energy_eV_per_atom": -0.609, "energy_above_hull_meV_per_atom": 57, "cohesive_energy_eV_per_atom": 2.94, "band_gap_eV": 1.52, "gap_is_direct": false, "least_direct_gap_eV": 1.7, "density_g_per_cm3": 5.69, "volume_Å3_per_atom": 31.35, "magnetic_order": "none", "formation_energy_with_spin_orbit_eV_per_atom": -0.492, "band_gap_with_spin_orbit_eV": 0.73, "least_direct_gap_with_spin_orbit_eV": 1.14, "dimensions_of_bonding": 2, "is_polar": true, "nearest_neighbours_Å": {"Bi–Cl": 2.78, "Bi–S": 2.81, "Bi–I": 3.07}, "neighbours": {"Bi1": "2 Cl at 2.78 Å and 4 S at 2.81 Å [BiCl₂S₄ octahedron, angles 84 to 97°]", "Bi2": "4 S at 2.81 Å and 2 I at 3.07 Å [BiS₄I₂ octahedron, angles 84 to 96°]", "S1": "4 Bi at 2.81 Å", "S2": "4 Bi at 2.81 Å", "I": "2 Bi at 3.07 Å (85° apart)", "Cl": "2 Bi at 2.78 Å (97° apart)"}, "lowest_mixture_of_other_formulas": [{"formula": "BiSCl", "space_group": "Pnma", "share_of_atoms": 0.5, "formation_energy_eV_per_atom": -0.831, "structure_is_from": "the Materials Project"}, {"formula": "BiSI", "space_group": "Pnma", "share_of_atoms": 0.5, "formation_energy_eV_per_atom": -0.501, "structure_is_from": "the Materials Project"}], "energy_above_that_mixture_meV_per_atom": 57}, "structure": {"cell": {"a": 4.15, "b": 5.547, "c": 8.172}, "sites": [["Bi", "1a", 0, 0, 0], ["Bi", "1d", 0.5, 0.5, 0.2837], ["S", "1b", 0, 0.5, 0.0519], ["S", "1c", 0.5, 0, 0.231], ["I", "1b", 0, 0.5, 0.5613], ["Cl", "1c", 0.5, 0, 0.774]], "relaxed_in": "r²SCAN+rVV10", "before_relaxation": {"source": "a calculated one, made by putting other elements into a structure from the Materials Project or the Crystallography Open Database and relaxing it with the learned potential PET-OMat", "space_group": "Pmm2", "cell": {"a": 4.189, "b": 5.567, "c": 9.341}, "sites": [["Bi", "1a", 0, 0, 0], ["Bi", "1d", 0.5, 0.5, 0.2622], ["S", "1b", 0, 0.5, 0.0599], ["S", "1c", 0.5, 0, 0.2016], ["I", "1b", 0, 0.5, 0.5084], ["Cl", "1c", 0.5, 0, 0.8]]}}, "notes_on_the_results": {"notes": ["DFT reaches this structure both by itself and after a learned potential has taken the relaxation's first steps. No distortion of lower symmetry was looked for, except any that an order of spins or orbitals brings, so the crystal may be unstable against one.", "The crystal's relaxation moved far from the starting structure.", "Through its 4 S and 2 Cl, Bi1 shares edges with 6 Bi, and corners with 2 Bi (Bi–S–Bi 163°). Through its 4 S and 2 I, Bi2 shares edges with 6 Bi, and corners with 2 Bi (Bi–S–Bi 162°).", "The strongest bonds, judged by their lengths, form layers, and the shortest contact between those is I–Cl at 3.88 Å.", "The formation energy is relative to rhombohedral Bi, orthorhombic S₈, solid I₂ and Cl₂ molecules.", "No moments survive from a start with parallel spins.", "The band gap is indirect, from a point near k = (0.14, 0.5, 0.5) to the zone-boundary point k = (0.5, 0.5, 0). The least direct gap lies at the zone-boundary point k = (0.5, 0.5, 0). Here k is in the reciprocal axes of the conventional cell."]}, "run_times": {"relaxation_and_ground_state": ["r²SCAN+rVV10 single point, 3 runs (6 atoms): from 3 s (36 k-points) to 17 s (48 k-points, spin-polarised) on 4 vCPUs, summing to 36 s.", "r²SCAN+rVV10 relaxation, 3 runs (6 atoms): from 7 s (36 k-points, 5 steps) to 14 s (48 k-points, 10 steps) on 4 vCPUs (AMD EPYC), summing to 31 s.", "r²SCAN+rVV10 relaxation (6 atoms, 210 k-points, 5 steps): 8 s on 16 vCPUs (AMD EPYC).", "r²SCAN+rVV10 single point with band energies, 2 runs (6 atoms, 48 k-points): 6 s (bands at 37 k-points) and 7 s (bands at 89 k-points) on 4 vCPUs (AMD EPYC).", "r²SCAN+rVV10+SOC single point with band energies (6 atoms, 36 k-points, bands at 13 k-points): 7 s on 4 vCPUs (AMD EPYC).", "r²SCAN+rVV10+SOC single point with band energies (6 atoms, 36 k-points, with a search for the band edges over many further k-points): 4 s on 16 vCPUs (AMD EPYC).", "Together these used 9.0 vCPU-minutes."]}}